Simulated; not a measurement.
{"formula": "C11H12Br2N2Pd", "space_group": "P-1", "property": "Bader charges", "method": {"name": "r²SCAN+rVV10, with Bader's analysis of the density", "program": "our DFT code", "known_error": "In our tests on over 100 crystals, our DFT code's and VASP's mean charges of an element differed by 0.01 e in the median, and by about 0.3 e at most, in perchlorates, where our DFT code's match a calculation with all the electrons."}, "notes": ["Sites are numbered by element in the order of the structure's list, and are given only where an element's atoms differ by 0.05 e or more.", "A Bader charge is not an oxidation state: in a salt it's usually smaller, and in an alloy it also counts how the atoms share the space.", "Our own script averages the atoms' charges, and gives any maximum of the density on a bond between two like atoms of a non-metal or metalloid to those atoms."], "caution": "The crystal's structure or ground state is in some doubt; see the notes after the results.", "structure": {"cell": {"a": 5.674, "b": 8.115, "c": 13.754, "alpha": 85.55, "beta": 86.29, "gamma": 80.16}, "sites": [["N", "2i", 0.0005, 0.1621, 0.4069], ["N", "2i", 0.0312, 0.9324, 0.3287], ["H", "2i", -0.0324, 0.4249, 0.2362], ["H", "2i", 0.0774, 0.6594, 0.4901], ["H", "2i", 0.0369, 0.1547, 0.1852], ["H", "2i", 0.1076, 0.3973, 0.407], ["H", "2i", 0.2276, 0.2448, 0.4986], ["H", "2i", 0.1997, 0.6126, 0.9541], ["H", "2i", 0.3302, 0.0315, 0.714], ["H", "2i", 0.3313, 0.9901, 0.3982], ["H", "2i", 0.2936, 0.8754, 0.9686], ["H", "2i", 0.3676, 0.7379, 0.6152], ["H", "2i", 0.3685, 0.0142, 0.1004], ["H", "2i", 0.3887, 0.401, 0.8589], ["Pd", "2i", 0.1763, 0.7135, 0.255], ["C", "2i", 0.0688, 0.2948, 0.4585], ["C", "2i", 0.1468, 0.023, 0.3793], ["C", "2i", 0.1412, 0.3878, 0.1985], ["C", "2i", 0.1996, 0.9828, 0.676], ["C", "2i", 0.1807, 0.2266, 0.167], ["C", "2i", 0.221, 0.8392, 0.6276], ["C", "2i", 0.2935, 0.5084, 0.1911], ["C", "2i", 0.3652, 0.6355, 0.915], ["C", "2i", 0.3773, 0.1432, 0.1137], ["C", "2i", 0.4238, 0.7933, 0.9255], ["C", "2i", 0.482, 0.5072, 0.86], ["Br", "2i", 0.0769, 0.1945, 0.8855], ["Br", "2i", 0.493, 0.6258, 0.3713]], "relaxed_in": "r²SCAN+rVV10", "starting_structure": "a measured one from the Crystallography Open Database"}, "values": {"mean_charges_e": {"N": -1.31, "H": 0.1, "Pd": 0.52, "C": 0.18, "Br": -0.52}, "charges_of_unlike_sites_e": {"N1": -1.35, "N2": -1.28, "H1": 0.08, "H2": 0.09, "H3": 0.1, "H4": 0.06, "H5": 0.07, "H6": 0.09, "H7": 0.11, "H8": 0.13, "H9": 0.11, "H10": 0.14, "H11": 0.09, "H12": 0.12, "C1": 0.3, "C2": 1.06, "C3": -0.02, "C4": 0.42, "C5": -0.03, "C6": 0.34, "C7": -0.04, "C8": -0.04, "C9": -0.01, "C10": -0.01, "C11": -0.02}, "mean_basin_volumes_Å3": {"N": 11.6, "H": 6.0, "Pd": 21.3, "C": 10.7, "Br": 37.4}}, "ground_state": {"method": "r²SCAN+rVV10", "program": "our DFT code", "energy_above_hull_meV_per_atom": 273, "magnetic_order": "none"}, "notes_on_the_results": {"notes": ["The remaining notes are on the crystal's structure and ground state.", "In our tests on crystals of molecules, so narrow a gap in r²SCAN+rVV10 was typically 25 to 40% narrower than HSE06's."]}, "run_times": {"this_property": ["Our DFT code, r²SCAN+rVV10 single point with Bader charges (56 atoms, 72 k-points): 86 s on 16 vCPUs (Intel Xeon)."]}}